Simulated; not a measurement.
{"formula": "YPt6Ge", "space_group": "P4/mmm", "property": "electric field gradients and quadrupole couplings", "method": {"name": "r²SCAN", "program": "dft", "known_error": "These runs use's own PAW data, which differ from the ground state's."}, "notes": ["The gradients are for atoms at rest. Vzz is the tensor's principal value of largest size. A coupling is the size of eQVzz/h, for the isotope's tabulated quadrupole moment Q (Stone, IAEA, INDC(NDS)-0833, 2021). A site's number counts its element's sites in the structure's order.", "Spin–orbit coupling is left out, which can move the gradients at and beside Pt. In our tests it moved some heavy elements' by next to nothing, and Bi's in Bi₂Se₃ by over half."], "caution": "Some of these results are doubtful; see the notes after them.", "structure": {"cell": {"a": 4.036, "c": 7.96}, "sites": [["Y", "1a", 0, 0, 0], ["Pt", "1c", 0.5, 0.5, 0], ["Pt", "1d", 0.5, 0.5, 0.5], ["Pt", "4i", 0, 0.5, 0.2634], ["Ge", "1b", 0, 0, 0.5]], "relaxed_in": "r²SCAN", "starting_structure": "a calculated one from the Alexandria database"}, "values": {"sites": {"Y": {"Vzz_1e21_V_per_m2": 1.11, "asymmetry": 0.0}, "Pt1": {"Vzz_1e21_V_per_m2": -11.2, "asymmetry": 0.0, "Vzz_axis": "along c"}, "Pt2": {"Vzz_1e21_V_per_m2": -17.8, "asymmetry": 0.0, "Vzz_axis": "along c"}, "Pt3": {"Vzz_1e21_V_per_m2": -13.0, "asymmetry": 0.07, "Vzz_axis": "at right angles to c"}, "Ge": {"Vzz_1e21_V_per_m2": -1.36, "asymmetry": 0.0, "isotope": "73Ge", "quadrupole_coupling_size_MHz": 6.47, "highest_NQR_line_MHz": 1.08}}}, "ground_state": {"method": "r²SCAN", "program": "dft", "energy_above_hull_meV_per_atom": 107, "magnetic_order": "none"}, "notes_on_the_results": {"notes": ["By Löwdin's projections in the DFT code, Pt1's d orbitals hold 9.02 electrons, and dxy + dx²−y² − (dxz + dyz)/2 − dz² is +0.05, with z along the axis of Vzz; Pt2's d orbitals hold 9.00 electrons, and dxy + dx²−y² − (dxz + dyz)/2 − dz² is +0.03, with z along the axis of Vzz; Pt3's d orbitals hold 9.01 electrons, and dxy + dx²−y² − (dxz + dyz)/2 − dz² is +0.04, with z along the axis of Vzz. These counts move charge from anions to cations, so they compare only between sites with like neighbours, and to about 0.03 electron. A positive imbalance makes Vzz more positive, but uneven p orbitals, which aren't counted, often outweigh it.", "The gradient at Pt1, Pt2 and Pt3 is what is left of large parts that cancel.", "At Y and Ge, a coarser mesh of k-points may change the gradient by up to a quarter, or by 0.04 × 10²¹ V/m² where it is small.", "We haven't compared a gradient at Pt1, Pt2 and Pt3 with measurement, so the known error doesn't cover it."]}, "run_times": {"this_property": ["r²SCAN single point with electric field gradients (8 atoms, 3,072 k-points): 1.7 min on 4 vCPUs (Intel Xeon).", "r²SCAN single point with electric field gradients on a coarser k-mesh as a check (8 atoms, 1,440 k-points): 78 s on 4 vCPUs (Intel Xeon).", "r²SCAN single point (8 atoms, 648 k-points): 29 s on 4 vCPUs (Intel Xeon).", "Together these used 14 vCPU-minutes."]}}